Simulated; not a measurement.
{"series": "Responses to fields and strains: Zn0.67Mg0.33O with n Ce on cation sites and n cation vacancies, in a cell of 48 formula units, stress-free", "what_changes": "the number n", "about": "These values are gathered from the members' own records, and the series may have further members that aren't given here. A pair of members is compared in the methods that have both. The methods disagree on it if two put it in opposite orders, each by more than any stated margin, and it's otherwise too close to tell if one is within that margin. Signs are counted likewise. A percentage is null where the mean size is within the margin. Agreement between methods doesn't show that they're right.", "quantities": [{"quantity": "the wurtzite phase's static permittivity along c", "methods_and_checks": ["DFT, for one domain at 0 K, from structures that the learned potential PET-MAD proposed. Each functional has its own relaxations. Against measurements, the static permittivity of stress-free cells in r²SCAN+rVV10 had errors of +12 to +18% (2 values) in ZnO and its alloys."], "members": [{"member": "n = 0 (Zn32Mg16O48)", "r²SCAN+rVV10": 8.22, "r²SCAN": 8.32, "PBEsol": 9.02, "LDA": 8.49, "HSE06": 8.06}, {"member": "n = 1 (Zn30Mg16CeO48)", "r²SCAN+rVV10": 9.06, "r²SCAN": 9.09, "PBEsol": 9.77, "LDA": 9.31, "HSE06": 8.73}, {"member": "n = 2 (Zn28Mg16Ce2O48)", "r²SCAN+rVV10": 11.63, "r²SCAN": 10.94, "PBEsol": 12.27, "LDA": 12.55, "HSE06": 10.3}], "agreement": {"margin": 0.05, "all methods": {"on_each_member's_sign": {"agree": 3, "disagree": 0}, "on_each_pair's_order": {"agree": 3, "disagree": 0}}, "r²SCAN against r²SCAN+rVV10": {"on_each_member's_sign": {"agree": 3, "disagree": 0}, "on_each_pair's_order": {"agree": 3, "disagree": 0}, "mean_difference": -0.187, "mean_absolute_difference_as_percent_of_the_mean_size": 2.8, "mean_absolute_difference_in_changes_between_members_as_percent_of_their_mean_size": 23.2}, "PBEsol against r²SCAN+rVV10": {"on_each_member's_sign": {"agree": 3, "disagree": 0}, "on_each_pair's_order": {"agree": 3, "disagree": 0}, "mean_difference": 0.717, "mean_absolute_difference_as_percent_of_the_mean_size": 7.4, "mean_absolute_difference_in_changes_between_members_as_percent_of_their_mean_size": 4.7}, "LDA against r²SCAN+rVV10": {"on_each_member's_sign": {"agree": 3, "disagree": 0}, "on_each_pair's_order": {"agree": 3, "disagree": 0}, "mean_difference": 0.48, "mean_absolute_difference_as_percent_of_the_mean_size": 5.0, "mean_absolute_difference_in_changes_between_members_as_percent_of_their_mean_size": 19.6}, "HSE06 against r²SCAN+rVV10": {"on_each_member's_sign": {"agree": 3, "disagree": 0}, "on_each_pair's_order": {"agree": 3, "disagree": 0}, "mean_difference": -0.607, "mean_absolute_difference_as_percent_of_the_mean_size": 6.3, "mean_absolute_difference_in_changes_between_members_as_percent_of_their_mean_size": 34.3}}}, {"quantity": "the wurtzite phase's e33, in C/m²", "methods_and_checks": ["DFT, for one domain at 0 K, from structures that the learned potential PET-MAD proposed. Each functional has its own relaxations. Against measurements, the constants e of stress-free cells in r²SCAN+rVV10 had errors of +9 to +43% (3 values) in ZnO and its alloys."], "members": [{"member": "n = 0 (Zn32Mg16O48)", "r²SCAN+rVV10": 1.45, "r²SCAN": 1.39, "PBEsol": 1.38, "LDA": 1.45, "HSE06": 1.31}, {"member": "n = 1 (Zn30Mg16CeO48)", "r²SCAN+rVV10": 1.56, "r²SCAN": 1.47, "PBEsol": 1.45, "LDA": 1.57, "HSE06": 1.35}, {"member": "n = 2 (Zn28Mg16Ce2O48)", "r²SCAN+rVV10": 1.38, "r²SCAN": 1.42, "PBEsol": 1.3, "LDA": 1.19, "HSE06": 1.41}], "agreement": {"margin": 0.015, "all methods": {"on_each_member's_sign": {"agree": 3, "disagree": 0}, "on_each_pair's_order": {"agree": 1, "disagree": 2}}, "r²SCAN against r²SCAN+rVV10": {"on_each_member's_sign": {"agree": 3, "disagree": 0}, "on_each_pair's_order": {"agree": 2, "disagree": 1}, "mean_difference": -0.0367, "mean_absolute_difference_as_percent_of_the_mean_size": 4.3, "mean_absolute_difference_in_changes_between_members_as_percent_of_their_mean_size": 72.2}, "PBEsol against r²SCAN+rVV10": {"on_each_member's_sign": {"agree": 3, "disagree": 0}, "on_each_pair's_order": {"agree": 3, "disagree": 0}, "mean_difference": -0.0867, "mean_absolute_difference_as_percent_of_the_mean_size": 5.9, "mean_absolute_difference_in_changes_between_members_as_percent_of_their_mean_size": 22.2}, "LDA against r²SCAN+rVV10": {"on_each_member's_sign": {"agree": 3, "disagree": 0}, "on_each_pair's_order": {"agree": 3, "disagree": 0}, "mean_difference": -0.06, "mean_absolute_difference_as_percent_of_the_mean_size": 4.6, "mean_absolute_difference_in_changes_between_members_as_percent_of_their_mean_size": 111.1}, "HSE06 against r²SCAN+rVV10": {"on_each_member's_sign": {"agree": 3, "disagree": 0}, "on_each_pair's_order": {"agree": 1, "disagree": 2}, "mean_difference": -0.107, "mean_absolute_difference_as_percent_of_the_mean_size": 8.7, "mean_absolute_difference_in_changes_between_members_as_percent_of_their_mean_size": 133.3}}}, {"quantity": "the wurtzite phase's d33 with its plane clamped, in pm/V", "methods_and_checks": ["DFT, for one domain at 0 K, from structures that the learned potential PET-MAD proposed. Each functional has its own relaxations. Against measurements, the constants d of stress-free cells in r²SCAN+rVV10 had errors of +71 to +122% (2 values) in ZnO and its alloys."], "members": [{"member": "n = 0 (Zn32Mg16O48)", "r²SCAN+rVV10": 7.35, "r²SCAN": 7.04, "PBEsol": 7.26, "LDA": 7.02, "HSE06": 6.65}, {"member": "n = 1 (Zn30Mg16CeO48)", "r²SCAN+rVV10": 8.44, "r²SCAN": 7.87, "PBEsol": 8.06, "LDA": 8.14, "HSE06": 7.12}, {"member": "n = 2 (Zn28Mg16Ce2O48)", "r²SCAN+rVV10": 10.65, "r²SCAN": 10.02, "PBEsol": 9.91, "LDA": 8.96, "HSE06": 9.46}], "agreement": {"margin": 0.05, "all methods": {"on_each_member's_sign": {"agree": 3, "disagree": 0}, "on_each_pair's_order": {"agree": 3, "disagree": 0}}, "r²SCAN against r²SCAN+rVV10": {"on_each_member's_sign": {"agree": 3, "disagree": 0}, "on_each_pair's_order": {"agree": 3, "disagree": 0}, "mean_difference": -0.503, "mean_absolute_difference_as_percent_of_the_mean_size": 5.7, "mean_absolute_difference_in_changes_between_members_as_percent_of_their_mean_size": 9.7}, "PBEsol against r²SCAN+rVV10": {"on_each_member's_sign": {"agree": 3, "disagree": 0}, "on_each_pair's_order": {"agree": 3, "disagree": 0}, "mean_difference": -0.403, "mean_absolute_difference_as_percent_of_the_mean_size": 4.6, "mean_absolute_difference_in_changes_between_members_as_percent_of_their_mean_size": 19.7}, "LDA against r²SCAN+rVV10": {"on_each_member's_sign": {"agree": 3, "disagree": 0}, "on_each_pair's_order": {"agree": 3, "disagree": 0}, "mean_difference": -0.773, "mean_absolute_difference_as_percent_of_the_mean_size": 8.8, "mean_absolute_difference_in_changes_between_members_as_percent_of_their_mean_size": 42.1}, "HSE06 against r²SCAN+rVV10": {"on_each_member's_sign": {"agree": 3, "disagree": 0}, "on_each_pair's_order": {"agree": 3, "disagree": 0}, "mean_difference": -1.07, "mean_absolute_difference_as_percent_of_the_mean_size": 12.1, "mean_absolute_difference_in_changes_between_members_as_percent_of_their_mean_size": 18.8}}}, {"quantity": "the wurtzite phase's thickness coupling kt², in %", "methods_and_checks": ["DFT, for one domain at 0 K, from structures that the learned potential PET-MAD proposed. Each functional has its own relaxations. This quantity wasn't checked against measurements in ZnO."], "members": [{"member": "n = 0 (Zn32Mg16O48)", "r²SCAN+rVV10": 12.8, "r²SCAN": 11.7, "PBEsol": 11.2, "LDA": 11.9, "HSE06": 10.9}, {"member": "n = 1 (Zn30Mg16CeO48)", "r²SCAN+rVV10": 14.1, "r²SCAN": 12.5, "PBEsol": 11.9, "LDA": 13.4, "HSE06": 11.1}, {"member": "n = 2 (Zn28Mg16Ce2O48)", "r²SCAN+rVV10": 12.5, "r²SCAN": 12.8, "PBEsol": 10.6, "LDA": 8.8, "HSE06": 12.8}], "agreement": {"margin": 0.15, "all methods": {"on_each_member's_sign": {"agree": 3, "disagree": 0}, "on_each_pair's_order": {"agree": 1, "disagree": 2}}, "r²SCAN against r²SCAN+rVV10": {"on_each_member's_sign": {"agree": 3, "disagree": 0}, "on_each_pair's_order": {"agree": 1, "disagree": 2}, "mean_difference": -0.8, "mean_absolute_difference_as_percent_of_the_mean_size": 7.6, "mean_absolute_difference_in_changes_between_members_as_percent_of_their_mean_size": 118.8}, "PBEsol against r²SCAN+rVV10": {"on_each_member's_sign": {"agree": 3, "disagree": 0}, "on_each_pair's_order": {"agree": 3, "disagree": 0}, "mean_difference": -1.9, "mean_absolute_difference_as_percent_of_the_mean_size": 14.5, "mean_absolute_difference_in_changes_between_members_as_percent_of_their_mean_size": 37.5}, "LDA against r²SCAN+rVV10": {"on_each_member's_sign": {"agree": 3, "disagree": 0}, "on_each_pair's_order": {"agree": 3, "disagree": 0}, "mean_difference": -1.77, "mean_absolute_difference_as_percent_of_the_mean_size": 13.5, "mean_absolute_difference_in_changes_between_members_as_percent_of_their_mean_size": 187.5}, "HSE06 against r²SCAN+rVV10": {"on_each_member's_sign": {"agree": 3, "disagree": 0}, "on_each_pair's_order": {"agree": 1, "disagree": 2}, "mean_difference": -1.53, "mean_absolute_difference_as_percent_of_the_mean_size": 13.2, "mean_absolute_difference_in_changes_between_members_as_percent_of_their_mean_size": 206.3}}}, {"quantity": "the wurtzite phase's C33, in GPa", "methods_and_checks": ["DFT, for one domain at 0 K, from structures that the learned potential PET-MAD proposed. Each functional has its own relaxations. Against measurements, the stiffness of stress-free cells in r²SCAN+rVV10 had errors of −19 to +14% (5 values) in ZnO and its alloys."], "members": [{"member": "n = 0 (Zn32Mg16O48)", "r²SCAN+rVV10": 197.0, "r²SCAN": 197.0, "PBEsol": 190.0, "LDA": 206.0, "HSE06": 198.0}, {"member": "n = 1 (Zn30Mg16CeO48)", "r²SCAN+rVV10": 185.0, "r²SCAN": 187.0, "PBEsol": 180.0, "LDA": 193.0, "HSE06": 190.0}, {"member": "n = 2 (Zn28Mg16Ce2O48)", "r²SCAN+rVV10": 130.0, "r²SCAN": 141.0, "PBEsol": 131.0, "LDA": 133.0, "HSE06": 149.0}], "agreement": {"margin": 1.5, "all methods": {"on_each_member's_sign": {"agree": 3, "disagree": 0}, "on_each_pair's_order": {"agree": 3, "disagree": 0}}, "r²SCAN against r²SCAN+rVV10": {"on_each_member's_sign": {"agree": 3, "disagree": 0}, "on_each_pair's_order": {"agree": 3, "disagree": 0}, "mean_difference": 4.33, "mean_absolute_difference_as_percent_of_the_mean_size": 2.5, "mean_absolute_difference_in_changes_between_members_as_percent_of_their_mean_size": 16.4}, "PBEsol against r²SCAN+rVV10": {"on_each_member's_sign": {"agree": 3, "disagree": 0}, "on_each_pair's_order": {"agree": 3, "disagree": 0}, "mean_difference": -3.67, "mean_absolute_difference_as_percent_of_the_mean_size": 2.5, "mean_absolute_difference_in_changes_between_members_as_percent_of_their_mean_size": 11.9}, "LDA against r²SCAN+rVV10": {"on_each_member's_sign": {"agree": 3, "disagree": 0}, "on_each_pair's_order": {"agree": 3, "disagree": 0}, "mean_difference": 6.67, "mean_absolute_difference_as_percent_of_the_mean_size": 3.9, "mean_absolute_difference_in_changes_between_members_as_percent_of_their_mean_size": 9.0}, "HSE06 against r²SCAN+rVV10": {"on_each_member's_sign": {"agree": 3, "disagree": 0}, "on_each_pair's_order": {"agree": 3, "disagree": 0}, "mean_difference": 8.33, "mean_absolute_difference_as_percent_of_the_mean_size": 4.9, "mean_absolute_difference_in_changes_between_members_as_percent_of_their_mean_size": 26.9}}}]}